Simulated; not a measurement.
{"material": "amorphous SiO₂/largely crystalline HfO₂ with an oxide layer of 75% V and 25% Mg", "family": "dipole layers between amorphous silica and largely crystalline hafnia", "design": {"dopant": "Mg", "codopant": "V", "share": 75}, "added_cations_1e14_per_cm2": {"Mg": 1.81, "V": 5.44}, "method": "Learned potentials made this structure. NEP89 quenched the two films, and PET-MAD relaxed them, and then, with every mass set to 25 u, melted the middle of the stack at 5000 K, held it at 3200 K for 4.5 ps, cooled it to 1400 K in 9 ps and then to 100 K, and relaxed it. r²SCAN at 500 eV (PAW, Γ point, dipole correction) then relaxed it for up to 12 steps, towards 0.12 eV/Å. Atoms tagged 0 stayed where the potentials put them, and those tagged 2 moved as one body. The undoped stacks' and crystalline oxides' values were calculated beforehand in the DFT code, with the same PAW files. A threshold shift is the vacuum step of a blank, which is the same stack with a layer of HfO₂, less this stack's.", "check_against_measurements": "This method missed its check: for six elements, differences between mean shifts were 0.32 V off, where 0.25 was allowed and predicting no change gives 0.44. That supports a large change's direction, and not its size. The other quantities are unchecked. No measured shift was compared for V.", "limits": "There is no silicon channel, gate metal or fixed charge, and the layer was put at the interface by hand. The potentials have no explicit long-range electrostatics. PET-MAD's energies favour large dipoles more than r²SCAN's do, so it probably exaggerates differences between layers. The slab's free faces can set its gap. The melt's height is fixed by an assumed volume for each oxide, which the added thickness mostly repeats.", "note": "This is one small glass. Its step scatters from glass to glass by 0.6 to 1.2 V, depending on the layer, so only the mean of many is a prediction. A state's shares are as the DFT code divides it among the atoms, and another division would give other shares.", "zero_of_the_shifts": "The blank only adds HfO₂ to HfO₂, which should shift nothing, yet its vacuum step lies 0.26 ± 0.05 V from that of the stack with no layer, for an unknown cause. So the zero of these shifts is unsure by about that much, and those from the blank were mostly more negative than the measured ones. This layer's mean shift is negative from the blank and positive from the stack with no layer, so the calculation doesn't show which way it moves a threshold.", "threshold_shift_of_all_cells_V": {"mean": -0.154, "standard_error": 0.07, "cells": 122, "mean_from_the_stack_with_no_layer": 0.121}, "r2SCAN": {"vacuum_step_hafnia_less_silica_eV": -1.034, "slab_gap_eV": 2.059, "highest_filled_state_shares": {"O": 0.94, "Si": 0.04, "Hf": 0.01, "V": 0.0, "Mg": 0.02}, "lowest_empty_state_shares": {"O": 0.24, "Si": 0.0, "Hf": 0.03, "V": 0.73, "Mg": 0.0}, "threshold_shift_V": -0.525, "largest_force_left_eV_per_angstrom": 0.079, "dopants": {"Mg": {"effective_coordination_number": 4.12, "oxygen_bond_angstrom": 1.981, "share_of_its_oxygens_on_Si": 0.11, "share_of_its_oxygens_on_Hf": 0.56}, "V": {"effective_coordination_number": 3.71, "oxygen_bond_angstrom": 1.718, "share_of_its_oxygens_on_Si": 0.26, "share_of_its_oxygens_on_Hf": 0.48}}, "Si_O_Si_bridges": 44, "oxygens_on_one_Si": 8, "O_O_bonds": 0}, "structure_from_the_learned_potentials": {"cell_angstrom": [10.5, 10.5, 30.0], "elements": "O O Si O O O O Si Si O O Si O O O Si O O Si Si Si O O Si O O O Si O O Si Si O O O O O Si Si O O O Si Si O O Si O O Si O O O O O O O O O Si O Si Si O O O O Si Si O O Si O Hf O Hf O Hf Hf O O Hf Hf O O O O Hf O O O O O O O Hf O Hf O Hf O Hf O O Hf O O Hf O O O Hf O Hf O O O O O Hf O O O Hf O O O O Hf Hf O Hf Hf Hf O O O Hf O O O O O Hf O O O V O Mg V Mg O O V O V O O O V V O O O O O O O", "tags": "0111010001010011100100100000110011000100101011101110101000011010111101111122111211212222112221121111121221112222222211111211121212211212222112221111111111111111111111111", "positions_angstrom": [[2.293, 9.936, 7.412], [7.92, 0.52, 10.04], [5.361, 7.49, 12.341], [2.936, 5.12, 11.115], [10.026, 10.475, 7.617], [9.478, 6.128, 12.412], [7.614, 9.796, 6.308], [3.198, 8.731, 6.817], [0.568, 2.601, 8.885], [3.844, 1.001, 12.742], [9.346, 1.275, 5.52], [4.263, 10.061, 13.354], [1.461, 1.271, 8.892], [9.196, 4.045, 5.651], [6.872, 10.385, 16.961], [6.77, 6.12, 9.948], [6.467, 7.744, 13.515], [6.15, 9.936, 8.464], [1.002, 10.329, 8.311], [6.954, 3.724, 11.908], [3.392, 6.002, 7.693], [3.493, 7.612, 7.97], [7.415, 4.697, 13.099], [0.441, 7.893, 6.017], [5.853, 1.203, 6.502], [0.282, 7.858, 7.658], [1.754, 5.787, 7.76], [6.083, 5.442, 6.959], [8.272, 6.687, 10.067], [5.391, 0.597, 10.865], [0.398, 6.431, 8.469], [9.341, 2.633, 6.44], [6.728, 4.608, 10.547], [3.662, 2.658, 10.507], [2.081, 8.043, 5.745], [0.166, 2.857, 7.343], [4.703, 9.292, 6.335], [3.036, 4.043, 9.924], [6.062, 10.117, 6.847], [10.09, 9.16, 5.436], [5.568, 2.951, 12.236], [6.029, 2.026, 8.963], [3.024, 5.635, 12.627], [9.2, 10.286, 6.212], [0.782, 9.486, 9.677], [1.513, 3.755, 9.474], [0.144, 9.699, 11.135], [9.614, 5.577, 7.873], [9.997, 0.629, 11.498], [4.596, 1.848, 11.564], [9.718, 2.528, 9.751], [6.267, 6.156, 8.402], [4.5, 6.243, 12.868], [4.55, 5.86, 6.492], [1.41, 9.548, 12.153], [10.116, 6.56, 5.505], [7.469, 5.895, 6.186], [5.995, 3.833, 6.963], [8.076, 2.392, 7.42], [6.374, 0.575, 9.598], [4.503, 8.875, 12.25], [9.087, 5.544, 6.296], [8.911, 1.583, 10.769], [3.85, 4.76, 8.663], [9.608, 8.503, 11.411], [2.005, 6.923, 12.792], [5.889, 7.137, 10.862], [9.535, 6.93, 11.034], [6.465, 2.39, 7.445], [8.066, 2.555, 11.718], [0.321, 6.553, 10.067], [8.9, 5.179, 13.631], [6.357, 4.71, 20.939], [8.007, 0.845, 20.431], [4.656, 0.557, 22.555], [8.148, 1.818, 24.134], [4.139, 4.073, 18.858], [1.339, 5.772, 20.458], [9.275, 5.762, 16.863], [6.394, 2.97, 24.563], [8.474, 1.853, 18.503], [6.547, 8.614, 18.292], [9.894, 4.404, 23.031], [2.954, 1.919, 20.058], [4.655, 5.806, 22.549], [9.9, 0.528, 24.508], [1.144, 0.562, 22.55], [4.65, 7.066, 24.131], [4.904, 4.548, 15.647], [6.088, 8.015, 16.385], [9.903, 8.219, 24.561], [8.151, 8.534, 22.748], [4.652, 8.533, 22.742], [6.27, 1.797, 20.204], [8.161, 9.187, 14.918], [4.648, 1.818, 24.134], [6.193, 6.894, 19.444], [4.644, 5.572, 20.316], [6.394, 9.89, 20.983], [1.485, 0.568, 17.074], [3.231, 7.071, 20.519], [1.145, 1.819, 24.132], [8.477, 4.991, 18.629], [1.144, 3.286, 22.741], [1.147, 7.069, 24.128], [2.924, 9.908, 20.913], [2.933, 4.637, 21.01], [9.915, 3.415, 18.975], [6.404, 0.528, 24.505], [4.647, 3.28, 22.739], [2.897, 5.777, 24.493], [9.9, 9.656, 23.034], [8.143, 5.812, 22.55], [2.896, 4.399, 23.028], [8.145, 3.285, 22.743], [1.139, 5.81, 22.548], [1.33, 4.294, 19.057], [9.93, 10.092, 17.194], [2.492, 4.106, 16.674], [9.853, 8.765, 19.149], [4.706, 9.487, 18.913], [2.898, 8.216, 24.559], [0.852, 1.921, 18.494], [4.8, 0.528, 20.444], [9.913, 4.827, 20.767], [6.398, 5.777, 24.507], [8.924, 7.54, 20.355], [6.398, 8.218, 24.564], [2.821, 8.601, 19.306], [6.403, 9.652, 23.036], [8.156, 0.561, 22.552], [1.064, 0.915, 20.447], [7.975, 5.885, 20.362], [6.396, 4.403, 23.033], [9.848, 2.056, 20.601], [9.895, 2.97, 24.561], [2.898, 0.527, 24.501], [8.149, 7.066, 24.135], [2.896, 2.968, 24.559], [0.499, 6.849, 16.682], [9.949, 10.0, 20.848], [1.15, 8.536, 22.737], [9.894, 5.778, 24.503], [2.901, 9.652, 23.034], [8.029, 9.831, 19.059], [9.878, 3.993, 13.924], [3.126, 6.793, 17.995], [3.361, 4.808, 15.432], [5.558, 10.142, 14.33], [10.198, 2.772, 15.296], [2.82, 3.052, 18.557], [9.674, 8.537, 15.937], [0.965, 1.353, 15.492], [2.31, 9.018, 16.998], [6.58, 8.807, 14.924], [8.626, 1.592, 15.846], [8.371, 0.679, 17.159], [8.655, 7.691, 17.608], [8.662, 6.062, 15.023], [10.001, 3.926, 16.945], [1.774, 8.519, 13.47], [2.206, 7.308, 16.714], [1.238, 9.961, 19.038], [0.517, 8.493, 14.5], [3.028, 9.454, 14.262], [3.202, 1.769, 17.492], [2.768, 4.494, 13.738], [3.023, 6.682, 15.362], [0.949, 7.459, 19.402]]}, "structure_after_r2SCAN": {"cell_angstrom": [10.5, 10.5, 30.0], "elements": "O O Si O O O O Si Si O O Si O O O Si O O Si Si Si O O Si O O O Si O O Si Si O O O O O Si Si O O O Si Si O O Si O O Si O O O O O O O O O Si O Si Si O O O O Si Si O O Si O Hf O Hf O Hf Hf O O Hf Hf O O O O Hf O O O O O O O Hf O Hf O Hf O Hf O O Hf O O Hf O O O Hf O Hf O O O O O Hf O O O Hf O O O O Hf Hf O Hf Hf Hf O O O Hf O O O O O Hf O O O V O Mg V Mg O O V O V O O O V V O O O O O O O", "tags": "0111010001010011100100100000110011000100101011101110101000011010111101111122111211212222112221121111121221112222222211111211121212211212222112221111111111111111111111111", "positions_angstrom": [[2.293, 9.936, 7.412], [7.927, 0.513, 10.018], [5.359, 7.501, 12.313], [2.943, 5.128, 11.104], [10.026, 10.475, 7.617], [9.535, 6.089, 12.4], [7.614, 9.796, 6.308], [3.198, 8.731, 6.817], [0.568, 2.601, 8.885], [3.831, 0.989, 12.735], [9.346, 1.275, 5.52], [4.275, 10.057, 13.345], [1.461, 1.271, 8.892], [9.196, 4.045, 5.651], [7.006, 10.327, 16.881], [6.751, 6.113, 9.954], [6.494, 7.771, 13.453], [6.15, 9.936, 8.464], [1.002, 10.329, 8.311], [6.939, 3.719, 11.909], [3.392, 6.002, 7.693], [3.493, 7.612, 7.97], [7.441, 4.692, 13.082], [0.441, 7.893, 6.017], [5.853, 1.203, 6.502], [0.282, 7.858, 7.658], [1.754, 5.787, 7.76], [6.083, 5.442, 6.959], [8.263, 6.642, 10.095], [5.406, 0.604, 10.874], [0.398, 6.431, 8.469], [9.341, 2.633, 6.44], [6.662, 4.606, 10.558], [3.672, 2.66, 10.513], [2.081, 8.043, 5.745], [0.166, 2.857, 7.343], [4.703, 9.292, 6.335], [3.038, 4.04, 9.924], [6.062, 10.117, 6.847], [10.09, 9.16, 5.436], [5.562, 2.941, 12.268], [6.029, 2.026, 8.963], [3.056, 5.619, 12.621], [9.2, 10.286, 6.212], [0.782, 9.492, 9.683], [1.517, 3.752, 9.474], [0.138, 9.682, 11.142], [9.614, 5.577, 7.873], [9.984, 0.612, 11.503], [4.597, 1.847, 11.573], [9.724, 2.52, 9.754], [6.267, 6.156, 8.402], [4.529, 6.236, 12.849], [4.55, 5.86, 6.492], [1.392, 9.513, 12.178], [10.116, 6.56, 5.505], [7.469, 5.895, 6.186], [5.995, 3.833, 6.963], [8.076, 2.392, 7.42], [6.377, 0.576, 9.596], [4.47, 8.866, 12.241], [9.087, 5.544, 6.296], [8.909, 1.572, 10.762], [3.85, 4.76, 8.663], [9.602, 8.482, 11.405], [2.031, 6.893, 12.818], [5.87, 7.162, 10.827], [9.541, 6.905, 11.034], [6.465, 2.39, 7.445], [8.041, 2.55, 11.681], [0.325, 6.548, 10.062], [8.945, 5.131, 13.601], [6.456, 4.732, 20.905], [8.108, 0.838, 20.384], [4.769, 0.596, 22.52], [8.261, 1.858, 24.099], [4.238, 4.036, 18.809], [1.451, 5.765, 20.426], [9.345, 5.714, 16.834], [6.507, 3.009, 24.528], [8.598, 1.811, 18.445], [6.672, 8.575, 18.228], [10.007, 4.443, 22.997], [3.044, 1.925, 20.049], [4.769, 5.845, 22.515], [10.014, 0.567, 24.473], [1.258, 0.601, 22.516], [4.763, 7.105, 24.096], [4.965, 4.48, 15.608], [6.164, 8.003, 16.307], [10.017, 8.258, 24.526], [8.265, 8.574, 22.713], [4.766, 8.572, 22.708], [6.381, 1.796, 20.133], [8.242, 9.176, 14.821], [4.762, 1.858, 24.099], [6.304, 6.88, 19.386], [4.752, 5.58, 20.268], [6.502, 9.914, 20.951], [1.62, 0.526, 17.032], [3.34, 7.076, 20.506], [1.259, 1.858, 24.098], [8.604, 4.96, 18.617], [1.258, 3.325, 22.707], [1.26, 7.108, 24.093], [3.038, 9.92, 20.877], [3.054, 4.64, 20.967], [10.035, 3.4, 18.93], [6.518, 0.567, 24.471], [4.761, 3.319, 22.704], [3.011, 5.816, 24.458], [10.014, 9.695, 23.0], [8.257, 5.851, 22.516], [3.01, 4.438, 22.994], [8.259, 3.324, 22.709], [1.253, 5.849, 22.513], [1.43, 4.277, 19.033], [10.03, 10.054, 17.151], [2.557, 4.013, 16.656], [9.961, 8.76, 19.122], [4.823, 9.459, 18.884], [3.011, 8.256, 24.524], [0.975, 1.897, 18.438], [4.913, 0.532, 20.403], [10.022, 4.834, 20.746], [6.512, 5.816, 24.472], [9.013, 7.54, 20.304], [6.511, 8.257, 24.53], [2.942, 8.6, 19.295], [6.517, 9.691, 23.002], [8.269, 0.6, 22.518], [1.172, 0.915, 20.406], [8.094, 5.876, 20.339], [6.51, 4.442, 22.999], [9.957, 2.06, 20.554], [10.009, 3.009, 24.526], [3.011, 0.566, 24.467], [8.263, 7.105, 24.1], [3.01, 3.007, 24.524], [0.568, 6.797, 16.714], [10.051, 10.003, 20.804], [1.264, 8.575, 22.702], [10.008, 5.817, 24.468], [3.014, 9.691, 22.999], [8.12, 9.81, 19.022], [9.9, 3.917, 13.86], [3.219, 6.729, 18.013], [3.42, 4.734, 15.414], [5.593, 10.145, 14.289], [10.315, 2.737, 15.254], [2.928, 3.011, 18.52], [9.689, 8.484, 15.92], [1.1, 1.33, 15.466], [2.416, 8.956, 16.992], [6.65, 8.822, 14.868], [8.732, 1.555, 15.78], [8.489, 0.649, 17.1], [8.706, 7.671, 17.565], [8.74, 6.022, 14.989], [10.092, 3.895, 16.891], [1.812, 8.492, 13.489], [2.287, 7.241, 16.738], [1.35, 9.953, 19.012], [0.591, 8.437, 14.551], [3.058, 9.446, 14.277], [3.336, 1.692, 17.494], [2.819, 4.458, 13.713], [3.083, 6.6, 15.379], [1.058, 7.461, 19.399]]}, "run_times": ["melt and quench of 2 cells with the learned potential PET-MAD, 64 runs (169 atoms): 4,422 to 5,879 s each on 4 vCPUs (AMD EPYC).", "r²SCAN relaxation, 128 runs (169 atoms): 109 to 1,428 s each on 16 vCPUs (AMD EPYC, Intel Xeon).", "HSE06 single point, 4 runs (169 atoms): 686 to 1,022 s each on 16 vCPUs (AMD EPYC)."]}